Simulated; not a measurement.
{"formula": "Hf2GaC", "space_group": "R3m", "property": "plasma frequency and Fermi velocity", "method": {"name": "r²SCAN", "program": "The DFT code and BoltzTraP2 26.3.1", "known_error": "In our tests on 28 metals, its plasma frequencies missed the measured ones by 13% in the median and were mostly too high, most of all in the magnets Fe and FeSn, at 1.7 and 2.6 times the measured."}, "notes": ["BoltzTraP2 interpolated the bands from 319 irreducible k-points. The sums over the Fermi surface are at 300 K, without spin–orbit coupling. The plasma frequency is Drude's, unscreened. All electrons are taken to have one mean free path λ, which isn't calculated. Correlations that make electrons heavier are left out."], "caution": "The crystal's structure or ground state is in some doubt; see the notes after the results.", "structure": {"cell": {"a": 3.265, "c": 21.13}, "sites": [["Hf", "3a", 0, 0, 0], ["Hf", "3a", 0, 0, 0.2152], ["Ga", "3a", 0, 0, 0.4411], ["C", "3a", 0, 0, 0.6093]], "relaxed_in": "r²SCAN", "starting_structure": "a calculated one from the Alexandria database"}, "values": {"plasma_frequency_eV": 4.16, "rms_fermi_velocity_1e5_m_per_s": 7.11, "resistivity_times_mean_free_path_1e-16_ohm_m2": 20.6, "lowest_plasma_frequency_eV": 1.66, "highest_plasma_frequency_eV": 4.95, "resistivity_times_mean_free_path_along_best_axis_1e-16_ohm_m2": 14.6, "resistivity_times_mean_free_path_along_worst_axis_1e-16_ohm_m2": 117}, "ground_state": {"method": "r²SCAN", "program": "dft", "energy_above_hull_meV_per_atom": 58, "magnetic_order": "none"}, "notes_on_the_results": {"notes": ["The plasma frequency is 4.95 eV in the ab plane and 1.66 along c, with a root mean square of 4.16. On their own k-mesh, these sums have 0.21 states per eV and atom at the Fermi level.", "The resistivity times λ is 14.6 × 10⁻¹⁶ Ω m² in the ab plane and 117 along c, with a harmonic mean of 20.6.", "The remaining notes are on the crystal's structure and ground state.", "Another structure of this formula, one built by analogy with a form of Hf₂InC, in space group P6_3/mmc, lies 38 meV per atom below the crystal."]}, "run_times": {"this_property": ["r²SCAN single point with band energies, 3 runs (4 atoms, 722 k-points): from 14 s (bands at 144 k-points) to 19 s (bands at 320 k-points) on 4 vCPUs (AMD EPYC), summing to 51 s.", "BoltzTraP2, band interpolation and Boltzmann transport, 2 runs (4 atoms, 3 bands): 8 s (144 irreducible k-points) and 8 s (319 irreducible k-points) on 4 vCPUs (AMD EPYC).", "Together these used 4.5 vCPU-minutes."]}}